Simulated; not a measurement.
{"formula": "Ba2ErCu3O7", "space_group": "Pmmm", "property": "relaxed structure and formation energy", "method": {"name": "r²SCAN", "program": "our DFT code", "known_error": "On compounds of trivalent lanthanides with 4f in the core in our tests, it missed measured volumes by 1.5% and five formation enthalpies by 0.1 eV per atom on average. Its competing phases and elements may have used any of our builds. Put on one zero, their energies agreed within 0.13 meV per atom in nine of ten, but about one magnetic run in fifty ended in another state."}, "notes": ["A learned potential took the relaxation's first steps, and DFT finished it. No distortion of lower symmetry was looked for, except any that an order of spins or orbitals brings, so the crystal may be unstable against one.", "The hull is built from a list of measured and predicted phases of these elements, in the same method. Most of those were relaxed by a learned potential and then loosely by DFT, which in a few left the potential's cell as it was.", "The states at the Fermi level are averaged over about 0.1 eV.", "A label such as Cu1 counts that element's sites, in the structure's order.", "The formation energy is relative to bcc Ba, hcp Er (taken without spin, though weak 5d moments would lower that metal by about 20 meV per atom in r²SCAN with 4f frozen), fcc Cu and O₂ molecules.", "Our list of phases has no other structure of this formula, so none was compared.", "Er is calculated as trivalent, with its 4f electrons held in the core, so their moment and levels are left out. Its PAW file is pslibrary's, regenerated with an added f projector that was set by agreement with VASP.", "Holding 4f in the core leaves false steps in formation energy from one lanthanide to the next. In our tests against measurement, and relative to La₂O₃, the sesquioxides in plain r²SCAN are bound too weakly by 0.4 eV for each Pr, 0.25 for Nd and 0.1 for Sm, and too strongly by up to 0.1 for Tb to Er and 0.2 for Tm. Gd's and Lu's, with 4f in the valence, are 0.15 and 0.2 too weak on that scale. The steps are smaller in alloys. The energy above the hull mostly cancels these steps. A frozen 4f shell overstates the lanthanides' contraction.", "Without a U, r²SCAN can turn an insulating oxide or halide with moments into a metal.", "r²SCAN can give a metal moments that are too large, or that the real one lacks, and can choose the wrong order."], "structure": {"cell": {"a": 3.806, "b": 3.858, "c": 11.615}, "sites": [["Ba", "2q", 0, 0, 0.3172], ["Er", "1a", 0, 0, 0], ["Cu", "1h", 0.5, 0.5, 0.5], ["Cu", "2t", 0.5, 0.5, 0.1434], ["O", "1d", 0.5, 0, 0.5], ["O", "2r", 0, 0.5, 0.1199], ["O", "2s", 0.5, 0, 0.1202], ["O", "2t", 0.5, 0.5, 0.3407]], "relaxed_in": "r²SCAN", "before_relaxation": {"source": "a calculated one from the Materials Project", "space_group": "Pmmm", "cell": {"a": 3.835, "b": 3.933, "c": 11.789}, "sites": [["Ba", "2q", 0, 0, 0.3182], ["Er", "1a", 0, 0, 0], ["Cu", "1h", 0.5, 0.5, 0.5], ["Cu", "2t", 0.5, 0.5, 0.1444], ["O", "1d", 0.5, 0, 0.5], ["O", "2r", 0, 0.5, 0.118], ["O", "2s", 0.5, 0, 0.1201], ["O", "2t", 0.5, 0.5, 0.3397]]}}, "values": {"formation_energy_eV_per_atom": -2.073, "energy_above_hull_meV_per_atom": 12, "band_gap_eV": 0.0, "states_at_fermi_level_per_eV_per_atom": 0.19, "unenhanced_sommerfeld_coefficient_mJ_per_K2_per_mol_of_atoms": 0.45, "density_g_per_cm3": 7.25, "volume_Å3_per_atom": 13.12, "magnetic_order_without_4f_moments": "antiferromagnetic", "kind_of_order_is_decided_in_this_method": true, "net_moment_without_4f_moments_μB_per_formula_unit": 0.0, "dimensions_of_bonding": 3, "is_polar": false, "nearest_neighbours_Å": {"Cu–O": 1.85, "Er–O": 2.36, "Ba–O": 2.72}, "neighbours": {"Ba": "10 O at 2.72 to 3.00 Å", "Er": "8 O (4 at 2.36 and 4 at 2.38 Å) [ErO₈ cube]", "Cu1": "4 O (2 at 1.85 and 2 at 1.93 Å) [CuO₄ square]", "Cu2": "5 O (2 at 1.92, 2 at 1.95 and 1 at 2.29 Å) [CuO₅ square pyramid]", "O1": "2 Cu at 1.93 Å (180° apart) and 4 Ba at 2.85 Å", "O2 and O3": "2 Cu at 1.92 to 1.95 Å (164° apart), 2 Er at 2.36 to 2.38 Å and 2 Ba at 2.98 to 3.00 Å", "O4": "2 Cu at 1.85 and 2.29 Å (180° apart) and 4 Ba at 2.72 Å"}, "shortest_distances_of_other_pairs_Å": {"Er–Cu": 3.18, "Cu–Cu": 3.33, "Ba–Cu": 3.38, "Ba–Er": 3.68, "Ba–Ba": 3.81, "Er–Er": 3.81}, "lowest_mixture_of_other_formulas": [{"formula": "Ba2ErCu4O8", "space_group": "Cmmm", "share_of_atoms": 0.513, "formation_energy_eV_per_atom": -1.912, "structure_is_from": "the Materials Project"}, {"formula": "Ba2Cu3O6", "space_group": "P2/m", "share_of_atoms": 0.188, "formation_energy_eV_per_atom": -1.609, "structure_is_from": "Alexandria"}, {"formula": "BaEr2CuO5", "space_group": "Pnma", "share_of_atoms": 0.154, "formation_energy_eV_per_atom": -3.049, "structure_is_from": "the Materials Project"}, {"formula": "Ba4ErCu3O9", "space_group": "Pm-3n", "share_of_atoms": 0.145, "formation_energy_eV_per_atom": -2.293, "structure_is_from": "OQMD"}], "energy_above_that_mixture_meV_per_atom": 12}, "notes_on_the_results": {"notes": ["Through its 10 O, Ba shares faces with 4 Ba, 1 Er and 4 Cu, edges with 1 Ba and 4 Cu, and corners with 6 Ba and 4 Er. Through its 8 O, Er shares faces with 2 Ba, edges with 4 Er and 8 Cu, and corners with 8 Ba. Through its 4 O, Cu1 shares edges with 8 Ba, and corners with 4 Cu (Cu–O–Cu 180°). Through its 5 O, Cu2 shares faces with 4 Ba, edges with 4 Er, and corners with 5 Cu (Cu–O–Cu 164 to 180°).", "The relaxed crystal is itself among the listed phases, one from the Materials Project, and the Materials Project or the COD lists a sample in its space group."]}, "run_times": {"relaxation_and_ground_state": ["Our DFT code, r²SCAN single point, 7 runs (13 atoms): from 16 s (50 k-points, spin-polarised) to 51 s (144 k-points, spin-polarised, light settings) on 4 vCPUs (AMD EPYC), summing to 3.7 min.", "Our DFT code, r²SCAN single point, 9 runs (spin-polarised): from 14 s (26 atoms, 72 k-points, light settings) to 39 s (13 atoms, 486 k-points) on 16 vCPUs (AMD EPYC), summing to 3.5 min.", "Our DFT code, r²SCAN relaxation, 5 runs: from 21 s (13 atoms, 240 k-points, spin-polarised, 5 steps) to 35 s (26 atoms, 135 k-points, spin-polarised, 4 steps) on 16 vCPUs (AMD EPYC), summing to 2.2 min.", "Our DFT code, r²SCAN single point with band energies (26 atoms, 243 k-points, bands at 110 k-points, spin-polarised): 83 s on 16 vCPUs (AMD EPYC).", "Together these used 2.1 vCPU-hours."]}}